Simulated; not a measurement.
{"formula": "Na3GaRh2O6", "space_group": "C2/m", "property": "effective masses", "method": {"name": "r²SCAN without spin–orbit coupling or phonons, as the bare bands' conductivity masses, averaged over each edge's carriers at 300 K", "program": "The DFT code and BoltzTraP2 26.3.1"}, "notes": ["A carrier's mass is the harmonic mean over directions.", "The distance to the next band is the least at one k-point, among the states within 0.1 eV of the edge.", "Coordinates of k are in the reciprocal axes of the conventional cell.", "The remaining notes are on the crystal's structure and ground state.", "In our tests on compounds of Rh, Ir, Pd, Pt or Au with oxygen or a halogen, the gap in r²SCAN was typically 30 to 50% narrower than HSE06's, which may itself be too wide."], "caution": "Some of these results are doubtful; see the notes after them.", "values": {"electron_mass_mₑ": 2.3, "electron_masses_by_direction_mₑ": {"at 2° from c": 2.0, "along b": 2.2, "at 2° from the normal to the bc plane": 2.8}, "electron_density_of_states_mass_mₑ": 3.8, "effective_density_of_conduction_states_at_300_K_per_cm3": 1.8e+20, "conduction_bottom_at": "near k = (0.24, 1, 0.32)", "distance_to_the_next_conduction_band_eV": 0.38, "hole_mass_mₑ": 6.2, "hole_masses_by_direction_mₑ": {"at 2° from a": 4.3, "along b": 4.6, "at 2° from the normal to the ab plane": 31}, "hole_density_of_states_mass_mₑ": 17, "effective_density_of_valence_states_at_300_K_per_cm3": 1.7e+21, "valence_top_at": "zone-boundary point k = (0, 1, 0.5)", "distance_to_the_next_valence_band_eV": 0.02}, "structure": {"cell": {"a": 5.315, "b": 9.204, "c": 5.481, "beta": 108.83}, "sites": [["Na", "2a", 0, 0, 0], ["Na", "4g", 0, 0.3298, 0], ["Ga", "2d", 0, 0.5, 0.5], ["Rh", "4h", 0, 0.1666, 0.5], ["O", "4i", 0.2395, 0, 0.7006], ["O", "8j", 0.2303, 0.3364, 0.7001]], "relaxed_in": "r²SCAN", "starting_structure": "a calculated one from the Alexandria database"}, "ground_state": {"method": "r²SCAN", "program": "dft", "energy_above_hull_meV_per_atom": 0, "magnetic_order": "none"}, "notes_on_the_results": {"notes": ["The gap of these bands, 2.17 eV, is well under HSE06's with spin–orbit coupling, 3.76, but HSE06 can overstate the gaps of such compounds, so either may be the nearer."], "on_the_method": {"known_error": "We have no test on bands as narrow as its holes', whose masses depend strongly on the functional, and whose real carriers often hop as small polarons."}}, "run_times": {"this_property": ["r²SCAN single point with band energies, 5 runs (12 atoms, 84 k-points): from 7 s (bands at 189 k-points) to 17 s (bands at 320 k-points) on 16 vCPUs (Intel Xeon), summing to 59 s.", "r²SCAN single point with band energies (12 atoms, 84 k-points, bands at 2 k-points): 10 s on 4 vCPUs (Intel Xeon).", "BoltzTraP2, band interpolation and Boltzmann transport (12 atoms, 7 bands, 583 irreducible k-points): 14 s on 4 vCPUs (AMD EPYC).", "Together these used 17 vCPU-minutes."]}}